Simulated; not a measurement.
{"formula": "SnF3", "space_group": "P4_2/mcm", "property": "Mössbauer parameters", "of": {"nucleus": "119Sn"}, "method": {"name": "r²SCAN", "program": "dft", "known_error": "In our tests its isomer shifts missed 27 measured ones by 0.12 mm/s on average, and its splittings were typically a quarter off, and too large for tin(II)."}, "notes": ["The parameters are for atoms at rest. Velocities are for the γ ray of 23.87 keV. The splitting has the sign of eQVzz, for the excited level's tabulated quadrupole moment Q of −132 mb (Stone, IAEA, INDC(NDS)-0833, 2021). A site's number counts its element's sites in the structure's order.", "The isomer shift is against CaSnO₃ or SnO₂, from the density at the nucleus by a straight line that is fitted to the measured shifts of 27 sites. How well it ranks similar crystals hasn't been tested.", "Spin–orbit coupling is left out, which can move the gradients at and beside Sn. In our tests it moved some heavy elements' by next to nothing, and Bi's in Bi₂Se₃ by over half.", "The remaining notes are on the crystal's structure and ground state.", "The gap of a halide in r²SCAN is typically 25 to 35% too narrow, by our tests."], "caution": "The crystal's structure or ground state is in some doubt; see the notes after the results.", "structure": {"cell": {"a": 5.101, "c": 9.036}, "sites": [["Sn", "2a", 0, 0, 0], ["Sn", "2d", 0.5, 0.5, 0.25], ["F", "4i", 0.2754, 0.2754, 0], ["F", "8o", 0.1996, 0.1996, 0.3499]], "relaxed_in": "r²SCAN", "starting_structure": "a guess, made by putting other elements into another crystal's structure, and relaxing or resizing it with learned potentials"}, "values": {"sites": {"Sn1": {"isomer_shift_mm_per_s": -0.24, "quadrupole_splitting_mm_per_s": -0.24, "Vzz_1e21_V_per_m2": 2.85, "asymmetry": 0.4, "Vzz_axis": "along c"}, "Sn2": {"isomer_shift_mm_per_s": 4.65, "quadrupole_splitting_mm_per_s": -0.29, "Vzz_1e21_V_per_m2": 3.44, "asymmetry": 0, "Vzz_axis": "along c"}}, "mean_isomer_shift_mm_per_s": 2.2}, "ground_state": {"method": "r²SCAN", "program": "dft", "energy_above_hull_meV_per_atom": 25, "magnetic_order": "none"}, "notes_on_the_results": {"notes": ["By Löwdin's projections, Sn1's valence shell holds 0.73 s and 1.22 p electrons, of which the p orbital along the axis of Vzz holds 0.40 electrons, and the two across it 0.41 each on average; Sn2's valence shell holds 1.92 s and 0.80 p electrons, of which the p orbital along the axis of Vzz holds 0.26 electrons, and the two across it 0.27 each on average. These counts move charge from anions to cations, so they compare only between sites with like neighbours, and to about 0.03 electron. In our tests an imbalance of under 0.2 electron followed the gradient poorly. In a few test crystals an s electron was worth about +3.6 mm/s of shift, and a p electron −0.4.", "The remaining notes are on the crystal's structure and ground state.", "The crystal lies 25 meV per atom above another structure of this formula, one built by analogy with a form of SnGeF₆, in space group C2/c."]}, "run_times": {"this_property": ["r²SCAN single point with electric field gradients (16 atoms, 150 k-points): 13 s on 4 vCPUs (AMD EPYC).", "r²SCAN single point (16 atoms, 150 k-points): 19 s on 4 vCPUs (AMD EPYC).", "Together these used 2.1 vCPU-minutes."]}}